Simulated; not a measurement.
{"formula": "Rb3TiCl6", "space_group": "C2/c", "property": "effective masses", "method": {"name": "r²SCAN+U+rVV10 without spin–orbit coupling or phonons, as the bare bands' conductivity masses, averaged over each edge's carriers at 300 K", "program": "The DFT code and BoltzTraP2 26.3.1"}, "notes": ["A carrier's mass is the harmonic mean over directions.", "The distance to the next band is the least at one k-point, among the states within 0.1 eV of the edge.", "A density-of-states mass is that of one band with both spins which would hold as many carriers.", "The moments are held in their order, which a real crystal may have lost at 300 K. Another order, even of nearly the same energy, can halve or double a heavy mass.", "Values are capped at 50 mₑ. A heavier mass is only rough, and the interpolation's noise can make it far too light.", "These masses can depend strongly on the U, and with the same U two codes differed by a quarter in one of our tests. Real carriers in such a crystal may hop as small polarons, which are left out.", "Coordinates of k are in the reciprocal axes of the conventional cell.", "The remaining notes are on the crystal's structure and ground state.", "In our tests on five chlorides and bromides, the gap in r²SCAN with a U was up to 1.5 eV too narrow.", "r²SCAN+U+rVV10 can choose the wrong magnetic order, or give one to a crystal that really has none.", "A U can give moments to a compound with one d electron that really has none, as it does the metal SrVO₃, and VO₂, whose ions really pair."], "caution": "Some of these results are doubtful; see the notes after them.", "structure": {"cell": {"a": 25.073, "b": 7.639, "c": 12.23, "beta": 100.02}, "sites": [["Rb", "8f", 0.0508, 0.2541, 0.9311], ["Rb", "8f", 0.1543, 0.3173, 0.6463], ["Rb", "8f", 0.1616, 0.188, 0.2975], ["Ti", "4c", 0.25, 0.25, 0], ["Ti", "4e", 0, 0.215, 0.25], ["Cl", "8f", 0.0564, 0.2194, 0.429], ["Cl", "8f", 0.0555, 0.4449, 0.1823], ["Cl", "8f", 0.0565, 0.0211, 0.6905], ["Cl", "8f", 0.1743, 0.4434, 0.9215], ["Cl", "8f", 0.1815, 0.0444, 0.034], ["Cl", "8f", 0.2498, 0.1163, 0.8166]], "relaxed_in": "r²SCAN+U+rVV10 (U = 1.4 eV on Ti)", "starting_structure": "a calculated one from the Materials Cloud three-dimensional crystals database, as copied in the data set Massive Atomic Diversity"}, "values": {"electron_mass_mₑ": 20, "electron_masses_by_direction_mₑ": {"at 3° from c": 10, "along b": 23, "at 3° from the normal to the bc plane": "over 50"}, "electron_density_of_states_mass_mₑ": 8.7, "effective_density_of_conduction_states_at_300_K_per_cm3": 6.4e+20, "conduction_bottom_at": "zone-boundary point k = (0.5, 0.5, −0.5)", "distance_to_the_next_conduction_band_of_its_spin_eV": 0.0, "distance_to_the_conduction_bottom_of_the_other_spin_eV": 0.61, "hole_mass_mₑ": 25, "hole_masses_by_direction_mₑ": {"along c": 16, "along b": 18, "normal to the bc plane": "over 50"}, "hole_density_of_states_mass_mₑ": 7.9, "effective_density_of_valence_states_at_300_K_per_cm3": 5.6e+20, "valence_top_at": "Γ", "distance_to_the_next_valence_band_of_its_spin_eV": 0.0, "distance_to_the_valence_top_of_the_other_spin_eV": 1.67}, "ground_state": {"method": "r²SCAN+U+rVV10", "program": "dft", "energy_above_hull_meV_per_atom": 0, "magnetic_order": "ferromagnetic", "kind_of_order_is_decided_in_this_method": false}, "notes_on_the_results": {"notes": ["Electrons, whose edge lies at the zone-boundary point k = (0.5, 0.5, −0.5): 10.5 mₑ at 3° from c, 22.9 along b and 86 at 3° from the normal to the bc plane, with a harmonic mean of 20.0. Their density-of-states mass, that of one band with both spins which would hold as many carriers as all their valleys do, is 8.68 mₑ. At the edge's own wavevector, the next band of its spin lies 0.02 eV higher. Among the states within 0.1 eV of the edge, that vertical distance falls to zero. The other spin's edge lies about 0.61 eV higher.", "Holes, whose edge lies at Γ: 15.9 mₑ along c, 18.1 along b and 470 normal to the bc plane, with a harmonic mean of 25.0. Their density-of-states mass, that of one band with both spins which would hold as many carriers as all their valleys do, is 7.93 mₑ. At the edge's own wavevector, the next band of its spin lies 0.09 eV lower. Among the states within 0.1 eV of the edge, that vertical distance falls to zero. The other spin's edge lies about 1.67 eV lower.", "The remaining notes are on the crystal's structure and ground state.", "The magnetic order is undecided, since the lowest states are too close to rank with confidence.", "The gap depends on the order: in r²SCAN+U+rVV10 and on the same k-points, another state, with opposed spins and no net moment, has a gap that is 0.08 eV wider."], "on_the_method": {"known_error": "We have no test on magnets or on bands as narrow as its electrons' and holes', whose masses depend strongly on the functional and the U, and whose real carriers often hop as small polarons."}}, "run_times": {"this_property": ["r²SCAN+U+rVV10 single point with band energies, 8 runs (40 atoms, 36 k-points, spin-polarised): from 43 s (bands at 2 k-points) to 5.4 min (bands at 160 k-points) on 16 vCPUs (AMD EPYC), summing to 23 min.", "BoltzTraP2, band interpolation and Boltzmann transport (40 atoms, 12 bands, 131 irreducible k-points): 4 s on 4 vCPUs (AMD EPYC).", "Together these used 6.2 vCPU-hours."]}}